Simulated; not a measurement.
{"material": "amorphous SiO₂/largely crystalline HfO₂ with an oxide layer of 75% Sc and 25% Bi", "family": "dipole layers between amorphous silica and largely crystalline hafnia", "design": {"dopant": "Bi", "codopant": "Sc", "share": 75}, "added_cations_1e14_per_cm2": {"Bi": 1.81, "Sc": 5.44}, "method": "Learned potentials made this structure. NEP89 quenched the two films, and PET-MAD relaxed them, and then, with every mass set to 25 u, melted the middle of the stack at 5000 K, held it at 3200 K for 4.5 ps, cooled it to 1400 K in 9 ps and then to 100 K, and relaxed it. r²SCAN at 500 eV (PAW, Γ point, dipole correction) then relaxed it for up to 12 steps, towards 0.12 eV/Å. Atoms tagged 0 stayed where the potentials put them, and those tagged 2 moved as one body. The undoped stacks' and crystalline oxides' values were calculated beforehand in the DFT code, with the same PAW files. A threshold shift is the vacuum step of a blank, which is the same stack with a layer of HfO₂, less this stack's.", "check_against_measurements": "This method missed its check: for six elements, differences between mean shifts were 0.32 V off, where 0.25 was allowed and predicting no change gives 0.44. That supports a large change's direction, and not its size. The other quantities are unchecked. No measured shift was compared for Bi. Measured with Sc alone, in other stacks: −0.05 V for a whole film of its oxide, with fixed charge taken out (Adachi et al., ECS Transactions 11(4), 157, 2007).", "limits": "There is no silicon channel, gate metal or fixed charge, and the layer was put at the interface by hand. The potentials have no explicit long-range electrostatics. PET-MAD's energies favour large dipoles more than r²SCAN's do, so it probably exaggerates differences between layers. The slab's free faces can set its gap. The melt's height is fixed by an assumed volume for each oxide, which the added thickness mostly repeats.", "note": "This is one small glass. Its step scatters from glass to glass by 0.6 to 1.2 V, depending on the layer, so only the mean of many is a prediction. A state's shares are as the DFT code divides it among the atoms, and another division would give other shares.", "zero_of_the_shifts": "The blank only adds HfO₂ to HfO₂, which should shift nothing, yet its vacuum step lies 0.26 ± 0.05 V from that of the stack with no layer, for an unknown cause. So the zero of these shifts is unsure by about that much, and those from the blank were mostly more negative than the measured ones.", "threshold_shift_of_all_cells_V": {"mean": -0.292, "standard_error": 0.066, "cells": 126, "mean_from_the_stack_with_no_layer": -0.022}, "r2SCAN": {"vacuum_step_hafnia_less_silica_eV": -0.773, "slab_gap_eV": 4.034, "highest_filled_state_shares": {"O": 0.95, "Si": 0.0, "Hf": 0.04, "Bi": 0.0, "Sc": 0.0}, "lowest_empty_state_shares": {"O": 0.27, "Si": 0.01, "Hf": 0.14, "Bi": 0.02, "Sc": 0.56}, "threshold_shift_V": -0.398, "largest_force_left_eV_per_angstrom": 0.094, "dopants": {"Bi": {"effective_coordination_number": 3.57, "oxygen_bond_angstrom": 2.207, "share_of_its_oxygens_on_Si": 0.75, "share_of_its_oxygens_on_Hf": 0.25}, "Sc": {"effective_coordination_number": 4.73, "oxygen_bond_angstrom": 2.07, "share_of_its_oxygens_on_Si": 0.46, "share_of_its_oxygens_on_Hf": 0.58}}, "Si_O_Si_bridges": 41, "oxygens_on_one_Si": 14, "O_O_bonds": 0}, "structure_from_the_learned_potentials": {"cell_angstrom": [10.5, 10.5, 29.0], "elements": "O O O O O Si Si O O O O O O O Si O O Si O O O Si Si Si Si O O Si O O O Si O Si O O O O O O O Si O O O Si O Si O O Si Si O O Si O Si O O Si Si O O O Si O Si O O Si O Si Hf Hf Hf Hf Hf O O O O Hf O O Hf O Hf Hf Hf O O O O Hf O Hf O O O O O O O O O O O O O O O Hf Hf O Hf O Hf O O O Hf O Hf O O O O Hf O Hf O Hf Hf Hf O O O O O O O O O Hf O O Bi Sc O O O O Sc O O O Sc Sc O Sc Bi Sc O O", "tags": "11101111001111100001111010001011000001101101100001000001001011000110000121212121212221212211122211122221221121121221221211112211111121221221221111111111111111111111", "positions_angstrom": [[2.71, 9.072, 13.305], [2.52, 9.414, 10.761], [2.201, 4.714, 10.156], [6.349, 4.383, 5.869], [6.807, 9.135, 9.151], [3.197, 8.397, 11.848], [2.65, 5.178, 11.652], [6.236, 6.52, 12.586], [3.03, 7.819, 6.221], [0.044, 4.913, 8.599], [0.183, 0.54, 9.677], [1.685, 4.414, 12.709], [8.566, 5.912, 11.804], [10.347, 9.698, 12.724], [3.551, 8.97, 14.781], [4.617, 9.996, 6.39], [5.6, 1.878, 5.875], [1.66, 4.864, 8.656], [2.139, 3.711, 7.623], [2.701, 6.827, 11.767], [6.53, 4.445, 10.947], [9.923, 1.646, 10.596], [2.575, 9.774, 9.172], [7.954, 4.515, 6.133], [7.048, 5.991, 11.242], [3.749, 8.804, 8.57], [10.024, 2.492, 7.555], [2.183, 3.877, 6.002], [5.779, 2.709, 12.786], [4.959, 3.397, 7.948], [7.658, 9.117, 12.173], [0.692, 3.127, 13.031], [3.728, 3.622, 5.573], [8.817, 10.15, 6.269], [9.662, 0.844, 5.538], [1.021, 2.878, 5.407], [1.15, 9.013, 8.568], [8.748, 0.727, 11.285], [6.723, 6.678, 9.75], [2.187, 6.271, 8.06], [1.255, 1.976, 14.068], [5.308, 3.574, 11.488], [5.723, 0.973, 8.348], [9.502, 8.817, 10.31], [3.2, 0.872, 8.929], [6.803, 7.678, 8.42], [1.872, 5.429, 5.594], [10.202, 9.527, 9.052], [5.679, 7.827, 7.251], [2.267, 9.434, 15.695], [5.149, 3.364, 6.321], [10.038, 2.383, 5.927], [9.385, 9.998, 7.771], [8.171, 4.303, 7.749], [5.798, 0.552, 6.766], [4.773, 2.465, 10.393], [9.48, 3.697, 8.497], [8.848, 3.365, 5.387], [0.476, 2.27, 11.646], [4.233, 8.568, 7.056], [9.126, 9.649, 11.703], [9.202, 2.919, 9.881], [7.244, 10.468, 6.386], [8.555, 5.945, 5.617], [9.135, 7.288, 6.336], [4.113, 4.564, 11.915], [4.532, 1.981, 8.869], [8.223, 7.359, 7.695], [0.26, 7.228, 6.514], [1.817, 6.752, 6.549], [8.934, 8.699, 5.534], [6.38, 3.024, 14.273], [0.883, 1.287, 23.177], [4.994, 4.685, 19.45], [3.477, 3.037, 22.092], [10.323, 8.22, 19.487], [8.726, 6.537, 22.068], [6.3, 3.084, 19.807], [2.361, 4.786, 21.796], [8.93, 6.669, 19.878], [7.606, 4.788, 21.784], [7.527, 6.505, 18.104], [4.848, 3.041, 23.565], [7.29, 10.032, 23.602], [6.142, 1.286, 23.188], [1.038, 9.91, 19.542], [3.478, 6.539, 22.089], [7.784, 3.062, 18.438], [8.724, 10.037, 22.068], [2.034, 3.035, 23.613], [1.241, 1.059, 17.657], [6.714, 6.573, 16.13], [1.158, 5.061, 17.673], [6.143, 4.787, 23.185], [10.092, 3.037, 23.544], [0.887, 4.785, 23.179], [4.078, 0.744, 17.596], [6.433, 4.554, 17.771], [6.17, 6.41, 19.588], [4.887, 1.293, 21.606], [4.888, 8.287, 21.605], [7.291, 6.537, 23.6], [2.033, 6.538, 23.605], [3.647, 10.097, 19.884], [7.607, 8.286, 21.781], [10.134, 1.29, 21.587], [3.766, 3.03, 19.885], [9.008, 3.029, 19.992], [10.135, 8.291, 21.589], [6.466, 1.488, 17.926], [6.542, 8.337, 18.131], [6.144, 8.285, 23.184], [10.264, 8.26, 16.123], [7.291, 3.038, 23.602], [0.886, 8.288, 23.176], [3.677, 8.221, 18.018], [3.476, 10.04, 22.088], [4.847, 10.04, 23.56], [8.945, 1.189, 18.08], [2.032, 10.038, 23.609], [2.52, 9.994, 18.027], [1.028, 6.553, 19.769], [4.96, 1.354, 19.444], [6.148, 10.152, 19.764], [10.093, 6.538, 23.543], [4.847, 6.539, 23.565], [3.98, 5.225, 17.622], [5.072, 8.301, 19.504], [5.188, 3.006, 15.43], [2.483, 6.499, 18.287], [1.128, 8.063, 17.654], [10.382, 4.842, 19.431], [8.724, 3.038, 22.069], [10.486, 1.189, 19.42], [2.359, 1.29, 21.794], [10.135, 4.786, 21.591], [9.046, 8.228, 17.721], [2.362, 8.291, 21.795], [4.885, 4.792, 21.606], [8.994, 9.904, 19.903], [10.091, 10.043, 23.542], [7.606, 1.287, 21.79], [9.768, 2.848, 16.413], [7.576, 10.066, 18.347], [7.392, 10.266, 16.333], [9.852, 3.789, 13.593], [6.342, 7.871, 14.233], [1.03, 3.046, 17.078], [7.276, 1.769, 14.764], [3.683, 6.451, 19.957], [10.144, 10.104, 15.398], [9.618, 6.918, 14.916], [8.794, 5.394, 13.712], [8.864, 4.864, 18.111], [7.032, 4.49, 14.449], [0.812, 3.035, 19.153], [5.643, 0.91, 16.079], [5.445, 5.02, 16.122], [4.252, 7.495, 14.824], [1.1, 10.478, 14.009], [6.154, 10.0, 10.897], [8.894, 1.162, 15.856], [4.793, 8.605, 11.795], [4.75, 10.051, 14.866]]}, "structure_after_r2SCAN": {"cell_angstrom": [10.5, 10.5, 29.0], "elements": "O O O O O Si Si O O O O O O O Si O O Si O O O Si Si Si Si O O Si O O O Si O Si O O O O O O O Si O O O Si O Si O O Si Si O O Si O Si O O Si Si O O O Si O Si O O Si O Si Hf Hf Hf Hf Hf O O O O Hf O O Hf O Hf Hf Hf O O O O Hf O Hf O O O O O O O O O O O O O O O Hf Hf O Hf O Hf O O O Hf O Hf O O O O Hf O Hf O Hf Hf Hf O O O O O O O O O Hf O O Bi Sc O O O O Sc O O O Sc Sc O Sc Bi Sc O O", "tags": "11101111001111100001111010001011000001101101100001000001001011000110000121212121212221212211122211122221221121121221221211112211111121221221221111111111111111111111", "positions_angstrom": [[2.528, 8.865, 13.091], [2.546, 9.44, 10.686], [2.174, 4.58, 10.137], [6.349, 4.383, 5.869], [6.803, 9.103, 9.195], [3.112, 8.261, 11.668], [2.543, 5.076, 11.635], [6.524, 6.271, 12.473], [3.03, 7.819, 6.221], [0.044, 4.913, 8.599], [0.18, 0.516, 9.694], [1.569, 4.336, 12.704], [8.545, 5.47, 11.299], [10.316, 9.655, 12.569], [3.391, 8.679, 14.509], [4.617, 9.996, 6.39], [5.6, 1.878, 5.875], [1.66, 4.864, 8.656], [2.139, 3.711, 7.623], [2.554, 6.718, 11.6], [6.26, 4.321, 10.662], [9.892, 1.598, 10.614], [2.559, 9.784, 9.099], [7.954, 4.515, 6.133], [7.002, 5.764, 10.966], [3.749, 8.804, 8.57], [10.024, 2.492, 7.555], [2.183, 3.877, 6.002], [5.633, 2.43, 12.428], [4.959, 3.397, 7.948], [7.598, 9.06, 12.12], [0.542, 3.086, 13.067], [3.728, 3.622, 5.573], [8.817, 10.15, 6.269], [9.662, 0.844, 5.538], [1.021, 2.878, 5.407], [1.15, 9.013, 8.568], [8.668, 0.684, 11.214], [6.595, 6.59, 9.613], [2.187, 6.271, 8.06], [1.046, 2.021, 14.258], [5.09, 3.476, 11.322], [5.723, 0.973, 8.348], [9.452, 8.765, 10.241], [3.123, 0.843, 8.724], [6.803, 7.678, 8.42], [1.872, 5.429, 5.594], [10.202, 9.527, 9.052], [5.679, 7.827, 7.251], [2.179, 9.305, 15.415], [5.149, 3.364, 6.321], [10.038, 2.383, 5.927], [9.385, 9.998, 7.771], [8.171, 4.303, 7.749], [5.798, 0.552, 6.766], [4.398, 2.44, 10.278], [9.48, 3.697, 8.497], [8.848, 3.365, 5.387], [0.428, 2.095, 11.762], [4.233, 8.568, 7.056], [9.044, 9.603, 11.612], [9.26, 2.903, 9.89], [7.244, 10.468, 6.386], [8.555, 5.945, 5.617], [9.135, 7.288, 6.336], [4.012, 4.491, 11.974], [4.443, 1.95, 8.764], [8.223, 7.359, 7.695], [0.26, 7.228, 6.514], [1.817, 6.752, 6.549], [8.934, 8.699, 5.534], [6.157, 2.671, 13.94], [0.529, 0.869, 22.652], [4.668, 4.272, 18.929], [3.123, 2.619, 21.567], [9.996, 7.821, 18.998], [8.372, 6.119, 21.544], [5.976, 2.688, 19.212], [2.007, 4.368, 21.271], [8.588, 6.288, 19.399], [7.252, 4.37, 21.259], [7.198, 6.111, 17.713], [4.494, 2.623, 23.04], [6.936, 9.613, 23.077], [5.788, 0.867, 22.663], [0.694, 9.504, 18.973], [3.124, 6.121, 21.564], [7.587, 2.706, 17.792], [8.37, 9.619, 21.543], [1.68, 2.616, 23.088], [0.974, 0.761, 17.151], [6.49, 6.228, 15.707], [0.848, 4.618, 17.119], [5.789, 4.369, 22.66], [9.738, 2.618, 23.019], [0.533, 4.366, 22.654], [3.84, 0.428, 17.143], [6.158, 4.207, 17.275], [5.815, 6.008, 19.142], [4.533, 0.875, 21.081], [4.534, 7.869, 21.08], [6.937, 6.119, 23.074], [1.679, 6.119, 23.08], [3.316, 9.693, 19.384], [7.253, 7.868, 21.256], [9.78, 0.872, 21.062], [3.441, 2.626, 19.381], [8.668, 2.584, 19.428], [9.781, 7.873, 21.064], [6.294, 1.052, 17.409], [6.156, 7.927, 17.645], [5.79, 7.866, 22.658], [9.808, 7.978, 15.696], [6.937, 2.62, 23.076], [0.532, 7.87, 22.651], [3.294, 7.855, 17.516], [3.122, 9.622, 21.563], [4.493, 9.622, 23.035], [8.718, 0.6, 17.576], [1.678, 9.619, 23.084], [2.244, 9.701, 17.553], [0.702, 6.157, 19.215], [4.731, 1.008, 18.964], [5.815, 9.753, 19.276], [9.739, 6.12, 23.018], [4.493, 6.12, 23.04], [3.688, 4.863, 17.092], [4.69, 7.905, 19.0], [4.916, 2.638, 15.028], [2.15, 6.1, 17.722], [0.747, 7.596, 17.023], [10.097, 4.437, 18.933], [8.37, 2.62, 21.544], [10.185, 0.814, 18.917], [2.005, 0.871, 21.269], [9.781, 4.367, 21.066], [8.66, 7.863, 17.304], [2.008, 7.872, 21.27], [4.531, 4.374, 21.081], [8.642, 9.455, 19.443], [9.737, 9.625, 23.017], [7.252, 0.868, 21.265], [9.13, 2.503, 16.17], [7.262, 9.614, 17.899], [7.154, 9.726, 15.811], [9.664, 3.725, 13.502], [6.252, 7.724, 14.154], [0.589, 2.679, 16.476], [6.991, 1.367, 14.365], [3.318, 6.047, 19.418], [10.006, 9.861, 15.109], [9.069, 6.803, 14.386], [8.396, 5.213, 13.292], [8.587, 4.547, 17.637], [6.781, 4.124, 14.146], [0.495, 2.654, 18.652], [5.343, 0.614, 15.673], [5.155, 4.708, 15.64], [4.055, 7.21, 14.589], [1.022, 10.397, 13.903], [6.018, 9.885, 10.927], [8.548, 0.707, 15.47], [4.725, 8.326, 11.648], [4.612, 9.734, 14.443]]}, "run_times": ["melt and quench of 2 cells with the learned potential PET-MAD, 64 runs (164 atoms): 3,296 to 5,388 s each on 4 vCPUs (AMD EPYC).", "r²SCAN relaxation, 126 runs (164 atoms): 92 to 1,962 s each on 16 vCPUs (AMD EPYC, Intel Xeon).", "HSE06 single point, 4 runs (164 atoms): 405 to 858 s each on 16 vCPUs (AMD EPYC, Intel Xeon)."]}